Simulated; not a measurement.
{"formula": "WNi8Pt3", "space_group": "Pm", "property": "relaxed structure and formation energy", "method": {"name": "r²SCAN", "program": "dft", "known_error": "On magnetic metals in our tests, it missed measured formation enthalpies by 0.08 eV per atom and volumes by 2% on average. Its competing phases and elements may have used any of our builds. Put on one zero, their energies agreed within 0.13 meV per atom in nine of ten, but about one magnetic run in fifty ended in another state."}, "notes": ["A learned potential took the relaxation's first steps, and DFT finished it. No distortion of lower symmetry was looked for, except any that an order of spins or orbitals brings, so the crystal may be unstable against one.", "The values with spin–orbit coupling rest on a further run, with no atom moved and the spins started along c. All the others leave it out.", "The hull is built from a list of measured and predicted phases of these elements, in the same method. Most of those were relaxed by a learned potential and then loosely by DFT, which in a few left the potential's cell as it was.", "In our tests the cohesive energies of 22 transition metals missed by 0.4 eV per atom on average, and a compound carries its elements' errors in proportion.", "The states at the Fermi level are averaged over about 0.1 eV.", "A label such as Ni1 counts that element's sites, in the structure's order.", "The formation energy is relative to bcc W, ferromagnetic fcc Ni and fcc Pt.", "Our list of phases has no other structure of this formula, so none was compared.", "r²SCAN can give a metal moments that are too large, or that the real one lacks, and can choose the wrong order."], "caution": "Some of these results are doubtful; see the notes after them.", "values": {"formation_energy_eV_per_atom": -0.04, "energy_above_hull_meV_per_atom": 85, "cohesive_energy_eV_per_atom": 5.23, "band_gap_eV": 0.0, "states_at_fermi_level_per_eV_per_atom": 0.89, "unenhanced_sommerfeld_coefficient_mJ_per_K2_per_mol_of_atoms": 2.1, "density_g_per_cm3": 13.85, "volume_Å3_per_atom": 12.37, "magnetic_order": "ferromagnetic", "kind_of_order_is_decided_in_this_method": false, "net_moment_μB_per_formula_unit": 5.7, "formation_energy_with_spin_orbit_eV_per_atom": -0.036, "band_gap_with_spin_orbit_eV": 0.0, "states_at_fermi_level_with_spin_orbit_per_eV_per_atom": 0.91, "dimensions_of_bonding": 3, "is_polar": true, "nearest_neighbours_Å": {"Ni–Ni": 2.41, "Ni–Pt": 2.53, "W–Ni": 2.58}, "neighbours": {"W": "6 Ni (2 at 2.58, 1 at 2.59 and 3 at 2.60 Å), 2 W at 2.65 Å and 4 Pt (2 at 2.66 and 2 at 2.67 Å) [cuboctahedron]", "Ni1": "8 Ni at 2.53 to 2.76 Å and 4 Pt (1 at 2.53, 2 at 2.62 and 1 at 2.65 Å) [cuboctahedron]", "Ni2, Ni3, Ni5 and Ni8": "10 Ni at 2.41 to 2.72 Å and 2 Pt at 2.55 to 2.60 Å [cuboctahedron]", "Ni4": "2 W at 2.59 and 2.60 Å, 6 Ni (2 at 2.60, 2 at 2.61 and 2 at 2.65 Å) and 4 Pt (2 at 2.61 and 2 at 2.62 Å) [cuboctahedron]", "Ni6": "2 Pt at 2.54 and 2.65 Å, 8 Ni at 2.57 to 2.65 Å and 2 W at 2.60 Å [cuboctahedron]", "Ni7": "4 Pt (1 at 2.57, 1 at 2.61 and 2 at 2.66 Å), 2 W at 2.58 Å and 6 Ni (2 at 2.61, 2 at 2.65 and 2 at 2.76 Å) [cuboctahedron]", "Pt1": "8 Ni at 2.53 to 2.66 Å and 4 Pt (2 at 2.65 and 2 at 2.78 Å) [cuboctahedron]", "Pt2": "6 Ni (1 at 2.57, 1 at 2.61 and 4 at 2.62 Å), 4 Pt (2 at 2.65 and 2 at 2.78 Å) and 2 W at 2.66 Å [cuboctahedron]", "Pt3": "8 Ni at 2.54 to 2.65 Å, 2 Pt at 2.65 Å and 2 W at 2.67 Å [cuboctahedron]"}, "lowest_mixture_of_other_formulas": [{"formula": "Ni3Pt", "space_group": "Pm-3m", "share_of_atoms": 0.667, "formation_energy_eV_per_atom": -0.09, "structure_is_from": "the Materials Project"}, {"formula": "WNi2Pt", "space_group": "Pnma", "share_of_atoms": 0.333, "formation_energy_eV_per_atom": -0.197, "structure_is_by_analogy": true}], "energy_above_that_mixture_meV_per_atom": 85}, "structure": {"cell": {"a": 5.183, "b": 2.653, "c": 10.8, "beta": 91.06}, "sites": [["W", "1a", 0, 0, 0], ["Ni", "1a", 0.0138, 0, 0.6498], ["Ni", "1a", 0.0171, 0, 0.3366], ["Ni", "1a", 0.4932, 0, 0.3407], ["Ni", "1a", 0.5008, 0, 0.0007], ["Ni", "1b", 0.2494, 0.5, 0.488], ["Ni", "1b", 0.2567, 0.5, 0.1694], ["Ni", "1b", 0.748, 0.5, 0.8318], ["Ni", "1b", 0.7729, 0.5, 0.4842], ["Pt", "1a", 0.5253, 0, 0.645], ["Pt", "1b", 0.2522, 0.5, 0.8269], ["Pt", "1b", 0.7465, 0.5, 0.1747]], "relaxed_in": "r²SCAN", "before_relaxation": {"source": "a calculated one from the Alexandria database", "space_group": "Pm", "cell": {"a": 5.24, "b": 2.692, "c": 10.805, "beta": 91.09}, "sites": [["W", "1a", 0, 0, 0], ["Ni", "1a", 0.0115, 0, 0.6491], ["Ni", "1a", 0.0169, 0, 0.3355], ["Ni", "1a", 0.4931, 0, 0.3428], ["Ni", "1a", 0.5005, 0, 0.0002], ["Ni", "1b", 0.2477, 0.5, 0.4892], ["Ni", "1b", 0.2558, 0.5, 0.1684], ["Ni", "1b", 0.7488, 0.5, 0.8329], ["Ni", "1b", 0.7739, 0.5, 0.484], ["Pt", "1a", 0.5247, 0, 0.6452], ["Pt", "1b", 0.2508, 0.5, 0.827], ["Pt", "1b", 0.7463, 0.5, 0.1747]]}}, "notes_on_the_results": {"notes": ["The magnetic order is undecided, since the lowest states are too close to rank with confidence."]}, "run_times": {"relaxation_and_ground_state": ["The learned potential PET-OMat, first guess at the structure, which DFT may not use (12 atoms): 6 s on 4 vCPUs (AMD EPYC).", "r²SCAN single point, 2 runs (12 atoms): 39 s (224 k-points, light settings) and 53 s (70 k-points, spin-polarised) on 4 vCPUs (Intel Xeon).", "r²SCAN single point, 16 runs (spin-polarised): from 27 s (12 atoms, 224 k-points, light settings) to 2.3 min (24 atoms, 320 k-points) on 16 vCPUs (Intel Xeon), summing to 16 min.", "r²SCAN relaxation, 2 runs (spin-polarised, 5 steps): 79 s (12 atoms, 252 k-points) and 3.1 min (24 atoms, 320 k-points) on 16 vCPUs (Intel Xeon).", "r²SCAN single point (12 atoms, 224 k-points, spin-polarised, light settings): 9.2 min on 16 vCPUs (Intel Xeon).", "r²SCAN single point (24 atoms, 120 k-points, spin-polarised, light settings): 25 min on 32 vCPUs (Intel Xeon).", "r²SCAN single point with band energies, 2 runs (12 atoms, 640 k-points, bands at 199 k-points, spin-polarised): 1.9 to 3.4 min each on 16 vCPUs (Intel Xeon).", "r²SCAN single point with density of states (12 atoms, 165 k-points, 1,320-point k-mesh for the density of states, spin-polarised): 82 s on 16 vCPUs (Intel Xeon).", "r²SCAN+SOC single point with density of states (12 atoms, 165 k-points, 1,320-point k-mesh for the density of states): 5.7 min on 16 vCPUs (Intel Xeon).", "Together these used 25 vCPU-hours."]}}